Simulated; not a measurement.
{"series": "Co(0001) | about 7.5 F atoms per nm² | another conductor", "what_changes": "that conductor, and with it the match of the lattices", "about": "These values are gathered from the members' own records, and the series may have further members that aren't given here. A pair of members is compared in the methods that have both. The methods disagree on it if two put it in opposite orders, each by more than any stated margin, and it's otherwise too close to tell if one is within that margin. Signs are counted likewise. A percentage is null where the mean size is within the margin. Agreement between methods doesn't show that they're right.", "quantities": [{"quantity": "the specific resistance at 300 K, in fΩ m²", "methods_and_checks": ["Landauer transmission at zero bias between perfect leads, by plane-wave DFT, with every method on one structure. The value is 1/G − (1/G₁ + 1/G₂)/2, where G₁ and G₂ are the ballistic conductances of the two leads alone. In a magnet each spin's resistance is found alone, and the two are combined in parallel. A join with foreign atoms is in the lowest form that was found with the conductors' faces free to rearrange, and not as a process would leave it. Leads of one conductor are aligned or twinned, so their clean join has no ordinary grain boundary and little or no resistance, whereas two conductors' has its own. Its values can differ twofold between nearly tied forms, or between repeats. This method missed its lab check. On sharp joins of 27 pairs of elemental metals, the main method differed from the resistances measured in cold, mostly sputtered multilayers by a factor of 1.8 on average, with 16 too high, and several off by over threefold. A magnet counted by a quarter of the sum of its two spins' resistances. Without the 4 pairs that mix most in those samples the mean factor was 1.6. Where two pairs' measurements differ by over 75%, it ordered them rightly 83% of the time. Through a layer of h-BN it was many orders of magnitude under the one measurement, whose transferred sheet may not have been in clean contact. We found no usable measurement for a conducting liner, a residue or a compound's join."], "members": [{"member": "Cu(111)"}, {"member": "Co(0001)"}, {"member": "Ru(0001)"}]}, {"quantity": "the least work of separation that was found, with the foreign atoms free to take either face, in J/m²", "methods_and_checks": ["Plane-wave DFT, at 0 K, with the other methods as single points. A join with foreign atoms is in the lowest form that was found with the conductors' faces free to rearrange, and not as a process would leave it. Leads of one conductor are aligned or twinned, so their clean join has no ordinary grain boundary and little or no resistance, whereas two conductors' has its own. Its values can differ twofold between nearly tied forms, or between repeats. The work of separation is the least that was found for a cut at the join, with the foreign atoms free to take any place on either face, so a fast crack may need more. The leads' atoms only relax after each such move, though that can rebuild a face. None comes from or goes to the bulk on parting, so the faces keep any vacancies of the join. Works of adhesion missed our lab check, on 12 similar pairs, nearly all with Cu. Clean cells at 0 K differed from the measurements, most of which were made hot, by 99% of their size on average (10 too high)."], "members": [{"member": "Cu(111)"}, {"member": "Co(0001)"}, {"member": "Ru(0001)"}]}]}